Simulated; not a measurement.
{"formula": "EuB2S4", "space_group": "P2_1/c", "property": "refractive index and optical absorption", "method": {"name": "r²SCAN by independent particles, moved to HSE06's gap, without excitons, local fields, phonons or spin–orbit coupling", "program": "dft", "known_error": "We have no test on magnets, and in our tests on 54 other crystals with direct gaps over 1.2 eV, it missed the refractive index measured below the gap by 3% on average."}, "notes": ["The onsets share the error of HSE06's gap. In our tests on three rock-salt chalcogenides of divalent europium, HSE06's gap was 1 to 1.5 eV narrower than the measured one, and we have no test on its other compounds.", "The remaining notes are on the crystal's structure and ground state.", "r²SCAN can make the volume of a compound of divalent Eu 5% too small.", "r²SCAN puts europium's filled 4f states too high, so the real gap may be much wider than r²SCAN's.", "r²SCAN can choose the wrong magnetic order, or give one to a crystal that really has none."], "caution": "Some of these results are doubtful; see the notes after them.", "values": {"refractive_index_at_long_wavelengths": 2.22, "electronic_permittivity": 4.95, "refractive_index_at_589_nm": 2.31, "refractive_index_at_589_nm_by_polarisation": {"nearly perpendicular to the ab plane": 2.28, "at 10° from a": 2.32, "along b": 2.32}, "birefringence_at_long_wavelengths": 0.043, "birefringence_at_589_nm": 0.048, "abbe_number": 17, "onset_of_direct_absorption_at_1_per_μm_eV": 3.04, "onset_above_band_gap_eV": 0.11, "onset_of_direct_absorption_at_10_per_μm_eV": 3.14, "direct_absorption_at_589_nm_per_μm": 0, "efficiency_of_an_ideal_solar_cell_0.5_μm_thick_by_direct_absorption_percent": 4.0}, "structure": {"cell": {"a": 6.427, "b": 14.094, "c": 6.101, "beta": 109.85}, "sites": [["Eu", "4e", 0.189, 0.1032, 0.3007], ["B", "4e", 0.2697, 0.7273, 0.8247], ["B", "4e", 0.4671, 0.5836, 0.5729], ["S", "4e", 0.0821, 0.7395, 0.0106], ["S", "4e", 0.2629, 0.0067, 0.8584], ["S", "4e", 0.3728, 0.5984, 0.8365], ["S", "4e", 0.4696, 0.1963, 0.0566]], "relaxed_in": "r²SCAN", "starting_structure": "a measured one from the Crystallography Open Database"}, "ground_state": {"method": "r²SCAN", "program": "dft", "energy_above_hull_meV_per_atom": 0, "magnetic_order": "ferromagnetic"}, "notes_on_the_results": {"notes": ["Every transition is moved up by 1.95 eV, which makes the least direct gap 2.97 eV, as in HSE06. The band gap in HSE06 is 2.93 eV, and without phonons nothing is absorbed between the two.", "The transition across r²SCAN's least direct gap, at Γ, is forbidden or nearly so: its Kane energy 2|p|²/m is under 0.01 eV. No transition at that point up to 3.0 eV higher has a mean Kane energy of 1 eV.", "The polarisations' onsets lie close together: their spread, from where one reaches 1 per μm to where all do, is 0.02 eV.", "Up to 10 eV, the mean ε₂, smoothed, has peaks of 1.7 at 3.2 eV, 1.0 at 3.7 eV and 10 at 9.2 eV.", "Sunlight (AM1.5G) offers 2.2 mA/cm² above the band gap of 2.93 eV, of which a film 500 nm thick on a mirror, with no reflection at its front, absorbs 1.7. With only the radiative loss of a perfect absorber with that gap, a film's efficiency would be 4.0%. That is as uncertain as the absorption near the edge.", "The shift exceeds the gap that it corrects, so the strength of the absorption near the edge is uncertain. Where that absorption is strong, the index is uncertain too, even at long wavelengths. In a magnet one shift for all transitions is crude, and those within an ion's own shell, which colour many such crystals, are missing. r²SCAN misplaces the f levels of Eu, so the transitions from or to them are unreliable."]}, "run_times": {"this_property": ["HSE06 single point with band energies (28 atoms, 16 k-points, bands at 6 k-points, spin-polarised): 58 s on 32 vCPUs (AMD EPYC).", "r²SCAN single point with independent-particle optics, 2 runs (28 atoms, 96 k-points, spin-polarised): 1.7 min (1 k-point for the optics, 87 empty bands) and 49 min (150 empty bands) on 16 vCPUs (AMD EPYC).", "Together these used 14 vCPU-hours."]}}